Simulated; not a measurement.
{"formula": "KCaPuF6", "space_group": "P-31c", "property": "electric field gradients and quadrupole couplings", "method": {"name": "r²SCAN+U (U = 1 eV on Pu)", "program": "dft", "known_error": "In our tests on 74 crystals, none a known magnet or with a U, 83 quadrupole couplings lay typically 10% from the measured ones, but small ones can be far off, and in four salts with nearly degenerate d orbitals Fe's Mössbauer splittings were mostly 1.6 to 3 times too large."}, "notes": ["The gradients are for atoms at rest. Vzz is the tensor's principal value of largest size. A coupling is the size of eQVzz/h, for the isotope's tabulated quadrupole moment Q (Stone, IAEA, INDC(NDS)-0833, 2021).", "Spin–orbit coupling is left out, which can move the gradients at and beside Pu. In our tests it moved some heavy elements' by next to nothing, and Bi's in Bi₂Se₃ by over half.", "The remaining notes are on the crystal's structure and ground state.", "With spin–orbit coupling a gap in r²SCAN+U is usually too narrow, so it needn't be nearer the real one than the gap without.", "r²SCAN+U can choose the wrong magnetic order, or give one to a crystal that really has none."], "caution": "The crystal's structure or ground state is in some doubt; see the notes after the results.", "values": {"sites": {"K": {"Vzz_1e21_V_per_m2": 1.12, "asymmetry": 0.19, "Vzz_axis": "along c", "isotope": "39K", "quadrupole_coupling_size_MHz": 1.63, "highest_NQR_line_MHz": 0.822}, "Ca": {"Vzz_1e21_V_per_m2": 2.8, "asymmetry": 0.05, "isotope": "43Ca", "quadrupole_coupling_size_MHz": 2.76, "highest_NQR_line_MHz": 0.591}, "Pu": {"Vzz_1e21_V_per_m2": null}, "F": {"Vzz_1e21_V_per_m2": 2.03, "asymmetry": 0.54}}}, "structure": {"cell": {"a": 6.266, "c": 9.975}, "sites": [["K", "2b", 0, 0, 0], ["Ca", "2c", "1/3", "2/3", 0.25], ["Pu", "2d", "2/3", "1/3", 0.25], ["F", "12i", 0.0046, 0.3674, 0.1394]], "relaxed_in": "r²SCAN+U (U = 1 eV on Pu)", "starting_structure": "a calculated one from the Alexandria database"}, "ground_state": {"method": "r²SCAN+U", "program": "dft", "energy_above_hull_meV_per_atom": 139, "magnetic_order": "ferromagnetic", "kind_of_order_is_decided_in_this_method": false}, "notes_on_the_results": {"notes": ["In 10²¹ V/m², Vzz comes out as +43.5 (asymmetry 0.18) at Pu. That isn't given as a value, since the f shell may be partly filled, and this calculation can't be relied on for which of its orbitals are filled.", "The gradients are those of the magnetic state, whose order, uneven filling of the orbitals or slight distortion can give a site a gradient or an asymmetry that the structure's symmetry forbids. Where it makes a site's atoms differ, the largest is given. Vzz runs from +1.30 to +2.03 at F. An NQR line leaves out the hyperfine field of that order, which would split it.", "The remaining notes are on the crystal's structure and ground state.", "The ground state's moments on plutonium are the spins alone, without the orbital moments that spin–orbit coupling brings. The real moments on plutonium, and their order, may be quite different, or they may vanish.", "The magnetic order is undecided, since the lowest states are too close to rank with confidence.", "An order of the f orbitals strains the crystal by up to 0.4% and shifts atoms by up to 0.02 Å, which is averaged out in the structure that is given.", "The electrons with a U may settle in several states, and this is the lowest that a search found in this cell."]}, "run_times": {"this_property": ["r²SCAN+U single point with electric field gradients (18 atoms, 120 k-points, spin-polarised): 24 s on 16 vCPUs (AMD EPYC)."]}}